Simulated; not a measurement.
{"formula": "ScV2B6", "space_group": "P6/mmm", "property": "relaxed structure and formation energy", "method": {"name": "r²SCAN", "program": "dft", "known_error": "On magnetic metals in our tests, it missed measured formation enthalpies by 0.08 eV per atom and volumes by 2% on average. Its competing phases and elements may have used any of our builds. Put on one zero, their energies agreed within 0.13 meV per atom in nine of ten, but about one magnetic run in fifty ended in another state."}, "notes": ["A learned potential took the relaxation's first steps, and DFT finished it. No distortion of lower symmetry was looked for, except any that an order of spins or orbitals brings, so the crystal may be unstable against one.", "The hull is built from a list of measured and predicted phases of these elements, in the same method. Most of those were relaxed by a learned potential and then loosely by DFT, which in a few left the potential's cell as it was.", "In our tests the cohesive energies of 22 transition metals missed by 0.4 eV per atom on average, and a compound carries its elements' errors in proportion.", "The states at the Fermi level are averaged over about 0.1 eV.", "The formation energy is relative to hcp Sc (ferromagnetic in r²SCAN, unlike the real metal; the moments lower that metal by about 40 meV per Sc atom), bcc V and α-rhombohedral B.", "Our list of phases has no other structure of this formula, so none was compared."], "caution": "Some of these results are doubtful; see the notes after them.", "values": {"formation_energy_eV_per_atom": -0.823, "energy_above_hull_meV_per_atom": 25, "cohesive_energy_eV_per_atom": 6.44, "band_gap_eV": 0.0, "states_at_fermi_level_per_eV_per_atom": 0.24, "unenhanced_sommerfeld_coefficient_mJ_per_K2_per_mol_of_atoms": 0.57, "density_g_per_cm3": 4.6, "volume_Å3_per_atom": 8.49, "magnetic_order": "antiferromagnetic", "kind_of_order_is_decided_in_this_method": true, "net_moment_μB_per_formula_unit": 0.0, "dimensions_of_bonding": 3, "is_polar": false, "nearest_neighbours_Å": {"B–B": 1.7, "V–B": 2.37, "Sc–B": 2.39}, "neighbours": {"Sc": "12 B at 2.39 Å, 6 V at 3.02 Å and 2 Sc at 3.22 Å", "V": "12 B at 2.37 Å, 3 Sc at 3.02 Å and 5 V (3 at 3.02 and 2 at 3.22 Å)", "B": "3 B (1 at 1.70 and 2 at 1.77 Å), 4 V at 2.37 Å and 2 Sc at 2.39 Å"}, "lowest_mixture_of_other_formulas": [{"formula": "ScVB4", "space_group": "P6/mmm", "share_of_atoms": 0.667, "formation_energy_eV_per_atom": -0.884, "structure_is_from": "OQMD"}, {"formula": "VB2", "space_group": "P6/mmm", "share_of_atoms": 0.333, "formation_energy_eV_per_atom": -0.774, "structure_is_from": "the Materials Project"}], "energy_above_that_mixture_meV_per_atom": 25}, "structure": {"cell": {"a": 5.232, "c": 3.224}, "sites": [["Sc", "1a", 0, 0, 0], ["V", "2c", "1/3", "2/3", 0], ["B", "6k", 0.3376, 0, 0.5]], "relaxed_in": "r²SCAN", "before_relaxation": {"source": "a calculated one from the Alexandria database", "space_group": "P6/mmm", "cell": {"a": 5.252, "c": 3.189}, "sites": [["Sc", "1a", 0, 0, 0], ["V", "2c", "1/3", "2/3", 0], ["B", "6k", 0.3376, 0, 0.5]]}}, "notes_on_the_results": {"notes": ["The relaxed crystal is itself among the listed phases, one from Alexandria.", "Only some starts reach its moments, and DFT often gives such a metal moments that the real one lacks, so this one's may not be real.", "Its electrons could fill whole bands, but these overlap the next by at least 1.05 eV."]}, "run_times": {"relaxation_and_ground_state": ["The learned potential PET-OMat, first guess at the structure, which DFT may not use (9 atoms): 12 s on 4 vCPUs (AMD EPYC).", "r²SCAN single point, 13 runs: from 3 s (9 atoms, 539 k-points, light settings) to 12 s (9 atoms, 1,600 k-points) on 4 vCPUs, summing to 78 s.", "r²SCAN single point, 5 runs (18 atoms, spin-polarised): from 6 s to 13 s (both of those: 288 k-points, light settings) on 16 vCPUs, summing to 46 s.", "r²SCAN relaxation, 2 runs (9 atoms, 588 k-points, 6 steps): 7 to 8 s each on 4 vCPUs.", "r²SCAN relaxation (18 atoms, 294 k-points, spin-polarised, 8 steps): 17 s on 16 vCPUs (AMD EPYC).", "r²SCAN single point with band energies (18 atoms, 800 k-points, bands at 146 k-points, spin-polarised): 26 s on 16 vCPUs (Intel Xeon).", "Together these used 31 vCPU-minutes."]}}